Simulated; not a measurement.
{"what": "Modifying a surface, as before an etch: added HBr, on bare amorphous Al₂O₃", "coverage": "11 HBr molecules in the cell, which is 9.9 per nm²", "series": "The coverage changes, through 1, 3, 6, 8 and 11 in the cell.", "method": "Plane-wave PAW DFT in our DFT code, with a smooth cutoff centred on 570 eV, a Γ-centred 2×2 mesh, a dipole correction, and Gaussian smearing of 0.02 eV, extrapolated to zero. Slabs and gases were relaxed in r²SCAN+rVV10. RPBE, rev-vdW-DF2 and HSE06 are single points on the r²SCAN+rVV10 structures and lattice, and of those only rev-vdW-DF2 has dispersion. The cell keeps the untreated lattice, so a modified layer can be strained. Energies have no zero-point, thermal or spin–orbit terms, and none is a barrier. Each slab's energy had a search for lower electronic states, spin-polarised ones included (a lighter one in HSE06). Each gas is the lowest of a few shapes, in each functional's own lowest spin, which needn't be the measured ground state.", "starting_surface": "Al₃₆H₆O₅₇, over 110.9 Å². The slab was cut from a glass that the learned potential PET-MAD-S 1.6 quenched from the melt, and that r²SCAN+rVV10 relaxed to zero stress. Its lower part is held, and carries three split water molecules. That potential placed the water, and annealed the slab, and r²SCAN+rVV10 then chose among several forms. This is one patch of 1.1 nm² of one glass, whose sites differ from each other and from other patches'.", "search": "Basin hopping with short anneals, on the learned potentials PET-MAD-XS and PET-MAD-S (1.6), which have no spin, tried 8,798 structures, with the added atoms on the surface, in its bonds and beneath it. From the lowest, 400 more were tried on another learned potential. The lowest structures at a neighbouring coverage (after a further search) and with other added elements were also tried here, first on a learned potential. The structure shown was missed by this coverage's own search, and made from the lowest with another element in the added one's place. The surface's own atoms could move, but none was added or lost. A structure didn't count if a molecule had come off (but for a hydride that hydrogen bonds hold), if two like added atoms had bonded, if one lay among the held atoms, or if it stood over 6 Å above the starting top. DFT calculated 29 of them and relaxed 22, with PET-MAD-S choosing the optimiser's steps. The lowest in this cell needn't be the real surface's form, nor one that it can reach.", "known_errors": "This surface's values haven't been checked against measurements. On elemental metals, r²SCAN+rVV10 overbound 14 measured adatoms by a mean 12% of their bonds (0.41 eV), and RPBE erred by 5%. Against nine measured enthalpies of reactions among main-group gases, the bare electronic energies were off by a mean 2% (0.16 eV) in r²SCAN+rVV10, 8% in RPBE, 5% in rev-vdW-DF2 and 2% in HSE06. Against four of tungsten's fluorides, which also lack spin–orbit coupling, r²SCAN+rVV10 overbound by a mean 7% (0.9 eV). Removal energies haven't been checked against measurements, and aren't etch rates. They can jump by several eV between coverages, with how well the hole heals. Of about 1,600 whose remaining atoms another calculation also reached, a fifth were over 10% lower with the rest in its lowest known form. RPBE's removal energies can be far below the others'. In one test each on Si, TiN and HfO₂, relaxing the slabs in RPBE at its own volume raised them by 1, 5 and 19% (up to 0.65 eV), which closed under a fifth of that difference. A second search, twice as hard and from another seed, ended over 0.05 eV a cell above or below the first in 3 of 78 plain overlayers, and in 33 of 76 rebuilt layers. Those 33 differed by a median 3% of the mean reaction energy (0.04 eV), and four by over 10%. On the same structures and one k-point, VASP differed from our DFT code by a mean 0.7% in both 173 reaction energies (0.01 eV) and 100 removal energies (0.03 eV). Lower structures can still have been missed. A rebuilt layer's shift of levels depends on the structure that its search ended in, which all the methods share. In 76 such layers a second search moved it by a mean 22% (0.24 eV) in r²SCAN+rVV10, and by up to 2 eV, with a change of sign. It moved 78 plain overlayers' shifts by a mean 4%, and seven of those by 0.05 to 0.5 eV.", "lowest_structure_in_r²SCAN+rVV10": "Back bonds broken in the cell: 14. Added atoms that lie beneath a neighbour, other than H on N, O or a halogen: 2. Atoms other than H, N, O, S and halogens that lie over 1.2 Å from the starting places that they best match: 4 Al (up to 5.9 Å; 3 lifted by over 1.5 Å, and at most 4.8). Still whole: 0 of the 11 HBr. New bonds among the surface's own atoms: 8 Al–O. Formed, and still on the surface: 1 H₂O (1 bonded to an atom of the surface).", "reaction_energies_eV (negative is downhill)": [{"reaction": "HBr(g) → HBr(surface, split or whole)", "mean_from_the_starting_surface": {"r²SCAN+rVV10": -1.18, "RPBE": -0.63, "rev-vdW-DF2": -1.04, "HSE06": -0.95}, "methods_on_its_sign": "they agree", "mean_from_8_to_11_in_the_cell": {"r²SCAN+rVV10": -0.53, "RPBE": -0.17, "rev-vdW-DF2": -0.44, "HSE06": -0.38}}], "taking_off_an_atom": {"about": "The energy to take one atom of the surface into the gas, alone or with ligands from within 5 Å. PET-MAD-S ranked up to 12 unlike atoms that have enough within that reach, mostly with only their own and the nearest others, and DFT relaxed what the easiest of those left behind. That had no further search, so each value is an upper bound on its reaction's energy in this cell. A lone atom was taken from a modified site. Bonds and moves are net changes, since a like atom can drop into the hole. Only these products were tried.", "from_this_surface": [{"leaves_as": "AlBr₃(g)", "its_unpaired_electrons_in_r²SCAN+rVV10": 0, "energy_eV": {"r²SCAN+rVV10": 1.61, "RPBE": -0.05, "rev-vdW-DF2": 1.41, "HSE06": 0.72}, "methods_on_the_sign": "they disagree, though the two with dispersion agree", "bonds_cut": {"Al–Br": 1}, "its_ligands": "It had 3 of its 3 ligands already.", "atoms_tried": 4, "largest_move_of_the_rest_Å": 1.1}, {"leaves_as": "H₂O(g)", "its_unpaired_electrons_in_r²SCAN+rVV10": 0, "energy_eV": {"r²SCAN+rVV10": 1.6, "RPBE": 0.68, "rev-vdW-DF2": 1.41, "HSE06": 1.13}, "methods_on_the_sign": "they agree", "bonds_cut": {"Al–O": 1}, "its_ligands": "It had 2 of its 2 ligands already.", "atoms_tried": 9, "largest_move_of_the_rest_Å": 0.78}]}, "the_modified_layer": {"about": "All in r²SCAN+rVV10, as means over each group. For the surface's own atoms, two numbers are the values before and after the modification. Bonds are judged by distance. A back bond joins two of the starting surface's atoms, other than H and terminal groups, and counts as broken once it's 25% longer or another atom has gone into it. ICOHP (more negative for a stronger covalent bond, and not a bond energy) and the bond order ICOBI come from our DFT code's own, still provisional projection, and compare only between bonds of the same elements. Bader's charges are left out where their basins are in doubt. Löwdin's depend on the projection, and show only trends.", "added_atoms": [{"atoms": "7 Br, bonded to 1 Al", "height_over_those_Å": 1.0, "Bader_charge_e": -0.78, "Löwdin_charge_e": -0.26, "Br–Al": {"length_Å": 2.293, "range_Å": [2.23, 2.37], "ICOHP_eV": -6.37, "ICOBI": 0.86}}, {"atoms": "2 Br, bonded to 2 Al", "height_over_those_Å": 1.27, "Bader_charge_e": -0.8, "Löwdin_charge_e": -0.17, "Br–Al": {"length_Å": 2.577, "range_Å": [2.42, 2.79], "ICOHP_eV": -3.71, "ICOBI": 0.47}}, {"atoms": "2 Br, bonded to 1 Al, with at least one of those over 0.6 Å above it", "height_over_those_Å": -1.01, "Bader_charge_e": -0.77, "Löwdin_charge_e": -0.25, "Br–Al": {"length_Å": 2.315, "ICOHP_eV": -5.81, "ICOBI": 0.78}}, {"atoms": "11 H, bonded to 1 O", "height_over_those_Å": 0.5, "Bader_charge_e": 0.62, "Löwdin_charge_e": 0.4, "H–O": {"length_Å": 0.977, "ICOHP_eV": -8.97, "ICOBI": 0.73}}], "lowest_and_highest_added_atom_over_the_starting_top_Å": [-3.21, 4.79], "mean_distance_to_the_nearest_like_added_atom_Å": {"H": 2.58, "Br": 3.67}, "the_surface's_atoms": [{"atoms": "4 Al, bonded to 1 Br of the added atoms", "rise_Å": 0.15, "Bader_charge_e": [2.58, 2.57], "change_of_Löwdin_charge_e": -0.15, "back_bonds_an_atom": {"before": 4.2, "kept": 4.0, "broken": 0.2, "new": {"O": 0.2}}, "kept_back_bonds": {"to": "O", "length_Å": [1.79, 1.834], "ICOHP_eV": [-5.95, -5.28], "ICOBI": [0.549, 0.469]}}, {"atoms": "1 lifted Al, bonded to 2 Br of the added atoms", "rise_Å": 2.22, "Bader_charge_e": [2.56, 2.49], "change_of_Löwdin_charge_e": -0.41, "back_bonds_an_atom": {"before": 4.0, "kept": 1.0, "broken": 3.0, "new": {"O": 1.0}}, "kept_back_bonds": {"to": "O", "length_Å": [1.689, 1.791], "ICOHP_eV": [-7.65, -5.31], "ICOBI": [0.731, 0.501]}}, {"atoms": "1 lifted Al, bonded to 3 Br of the added atoms", "rise_Å": 4.81, "Bader_charge_e": [2.57, 2.43], "change_of_Löwdin_charge_e": -0.54, "back_bonds_an_atom": {"before": 4.0, "kept": 1.0, "broken": 3.0}, "kept_back_bonds": {"to": "O", "length_Å": [1.681, 1.837], "ICOHP_eV": [-7.82, -4.6], "ICOBI": [0.783, 0.435]}}, {"atoms": "1 lifted Al, bonded to 4 Br of the added atoms", "rise_Å": 3.9, "Bader_charge_e": [2.58, 2.38], "change_of_Löwdin_charge_e": -0.68, "back_bonds_an_atom": {"before": 4.0, "kept": 0.0, "broken": 4.0}}, {"atoms": "8 O, bonded to 1 H of the added atoms", "rise_Å": -0.01, "Bader_charge_e": [-1.72, -1.52], "change_of_Löwdin_charge_e": 0.12, "back_bonds_an_atom": {"before": 2.8, "kept": 1.9, "broken": 0.9, "new": {"Al": 0.1}}, "kept_back_bonds": {"to": "Al", "length_Å": [1.788, 1.841], "ICOHP_eV": [-6.0, -5.35], "ICOBI": [0.56, 0.46]}}, {"atoms": "1 lifted O, bonded to 1 H of the added atoms", "rise_Å": 2.4, "Bader_charge_e": [-1.69, -1.54], "change_of_Löwdin_charge_e": 0.08, "back_bonds_an_atom": {"before": 2.0, "kept": 2.0}, "kept_back_bonds": {"to": "Al", "length_Å": [1.685, 1.814], "ICOHP_eV": [-7.73, -4.96], "ICOBI": [0.757, 0.468]}}, {"atoms": "1 O, bonded to 2 H of the added atoms", "rise_Å": -0.11, "Bader_charge_e": [-1.69, -1.32], "change_of_Löwdin_charge_e": 0.26, "back_bonds_an_atom": {"before": 2.0, "kept": 1.0, "broken": 1.0}, "kept_back_bonds": {"to": "Al", "length_Å": [1.675, 2.0], "ICOHP_eV": [-7.85, -4.26], "ICOBI": [0.827, 0.359]}}], "broken_back_bonds_in_the_cell": 14}, "levels_eV": {"about": "The edges are the highest filled and lowest empty levels on the mesh, from the vacuum over the top face. The whole slab's are often states of its untreated back, so the upper half's take only levels with a third or more of their weight above about the starting slab's middle, and can jump by 1 eV or more as a level crosses that share. They are a thin slab's, which may be surface states, and aren't the bulk's ionisation energy or electron affinity.", "edges": {"r²SCAN+rVV10": {"before": {"whole_slab": [-7.21, -2.87], "upper_half": [-7.21, -2.87]}, "after": {"whole_slab": [-7.66, -4.56], "upper_half": [-7.66, -3.61]}}, "HSE06": {"before": {"whole_slab": [-8.04, -2.64], "upper_half": [-8.04, -2.64]}, "after": {"whole_slab": [-8.19, -4.42], "upper_half": [-8.19, -3.58]}}}, "rise_of_the_vacuum_level_over_the_held_atoms'_potential": {"r²SCAN+rVV10": 1.92, "RPBE": 1.93, "rev-vdW-DF2": 1.77, "HSE06": 1.98}}, "other_structures": {"others_that_r²SCAN+rVV10_relaxed_to_within_0.01_to_0.2_eV_a_cell": 4, "some_with_other_sites_or_bonds (which needn't be the next lowest)": [{"r²SCAN+rVV10_energy_above_this_one_eV_a_cell": 0.08, "added_atoms": "11 H bonded to 1 O; 6 Br bonded to 1 Al; 3 Br bonded to 1 Al, with at least one of those over 0.6 Å above it; 2 Br bonded to 2 Al. Broken bonds of the surface's own: 15. New ones: 9."}, {"r²SCAN+rVV10_energy_above_this_one_eV_a_cell": 0.2, "added_atoms": "11 H bonded to 1 O; 7 Br bonded to 1 Al; 2 Br bonded to 1 Al, with at least one of those over 0.6 Å above it; 1 Br bonded to 2 Al; 1 Br bonded to 2 Al, with at least one of those over 0.6 Å above it. Broken bonds of the surface's own: 14. New ones: 8."}, {"r²SCAN+rVV10_energy_above_this_one_eV_a_cell": 1.46, "added_atoms": "11 H bonded to 1 O; 10 Br bonded to 1 Al; 1 Br bonded to 2 Al. Broken bonds of the surface's own: 16. New ones: 7."}]}, "structure": {"about": "Relaxed in r²SCAN+rVV10, in Cartesian Å, and without its 35 deepest atoms.", "cell": [[10.363, 0.0, 0.0], [-0.074, 10.699, 0.0], [0.0, 0.0, 30.0]], "added": ["Br 6.08 7.85 16.88", "Br 1.48 2.15 16.87", "Br 0.67 9.79 14.69", "Br 8.84 2.31 14.57", "Br 7.16 5.65 14.09", "Br 4.65 3.26 13.90", "Br 1.21 5.12 13.84", "Br 3.97 7.77 13.71", "Br 7.42 9.30 13.60", "H 2.06 1.14 13.17", "H 8.83 7.55 12.53", "H 0.63 8.60 12.32", "H 9.16 3.79 12.23", "H 3.66 6.64 11.80", "H 7.71 1.02 11.74", "H 0.79 5.51 11.72", "Br 3.67 0.28 11.67", "H 6.17 9.49 11.64", "Br 9.88 0.66 11.61", "H 1.18 9.08 10.95", "H 0.98 3.27 10.75", "H 3.90 8.44 8.88"], "others": ["Al 0.57 1.40 14.95", "Al 6.07 7.73 14.66", "O 1.66 1.93 13.58", "Al 2.56 3.41 13.09", "O 9.02 6.80 11.94", "Al 7.60 5.68 11.68", "O 8.73 4.20 11.46", "O 0.81 8.30 11.41", "O 6.89 1.38 11.35", "O 2.56 3.53 11.31", "O 6.26 4.52 11.12", "O 3.71 6.16 10.95", "O 6.54 6.91 10.80", "O 0.83 5.65 10.74", "O 6.13 9.57 10.67", "Al 6.74 2.95 10.57", "Al 9.96 7.07 10.40", "Al 5.29 5.71 10.26", "Al 2.49 5.08 10.14", "Al 5.76 0.51 10.06", "Al 3.56 2.56 10.06", "O 0.41 3.08 9.97", "O 8.76 8.57 9.87", "O 5.28 2.21 9.86", "Al 7.04 8.29 9.84", "Al 9.38 4.16 9.66", "Al 0.65 1.30 9.62", "O 8.80 5.89 9.49", "O 1.05 10.22 9.46", "O 3.80 4.11 9.28", "O 7.96 3.09 9.26", "O 2.41 1.56 9.17", "Al 10.05 9.26 8.93", "O 0.40 7.61 8.82", "O 2.98 8.63 8.72", "Al 2.70 10.52 8.64", "O 4.53 10.59 8.62", "O 7.07 0.46 8.61", "O 5.30 5.89 8.57", "O 2.30 5.74 8.49", "O 9.81 1.27 8.25", "O 6.34 8.39 8.16", "Al 8.11 1.79 8.07", "Al 1.96 7.33 8.06", "O 9.97 4.49 7.84", "Al 5.94 10.11 7.67", "Al 8.89 5.90 7.67", "Al 4.01 4.95 7.60", "O 9.97 9.60 7.25", "Al 5.88 6.84 7.18", "O 7.27 5.50 7.12", "O 1.94 10.63 6.96", "Al 0.95 4.02 6.78", "Al 0.23 0.58 6.74", "O 4.10 6.63 6.67", "O 2.73 4.05 6.62", "O 7.60 2.53 6.50", "O 9.01 7.10 6.36", "O 1.59 7.61 6.33", "O 0.80 2.33 6.24", "O 5.13 4.17 6.17", "Al 10.31 8.27 6.16", "Al 6.88 4.15 6.11", "O 5.97 10.43 5.97"]}, "run_times": ["r²SCAN+rVV10 relaxation of the starting surface in our DFT code, with other functionals' single points (99 atoms): 1,185 s on 16 vCPUs (Intel Xeon).", "r²SCAN+rVV10 relaxations of a gas in our DFT code, with other functionals' single points, 3 runs (2 to 4 atoms): 55 to 800 s each on 8 vCPUs (AMD EPYC).", "relaxations with the treatment undone, on the learned potential PET-MAD-S (1.6): 37 s on 16 vCPUs (AMD EPYC 9755).", "HSE06 single points in our DFT code, from r²SCAN+rVV10's states (99 atoms): 407 s on 32 vCPUs (Intel Xeon).", "basin hopping on the learned potentials PET-MAD-XS and PET-MAD-S (1.6), 5 runs (121 atoms): 2,872 to 6,002 s each on 16 vCPUs (AMD EPYC, Intel Xeon).", "random changes to structures, with no calculation, 2 runs: 7 to 11 s each on 4 vCPUs (AMD EPYC).", "relaxations with a learned potential, and not DFT, 8 runs (121 atoms): 2 to 33 s each on one shared H100.", "r²SCAN+rVV10 relaxations of a coverage's candidates in our DFT code, with other functionals' single points, 5 runs (121 atoms): 338 to 3,804 s each on 16 vCPUs (AMD EPYC, AMD EPYC 9755, Intel Xeon, Intel Xeon 6975P-C).", "r²SCAN+rVV10 relaxations of the surfaces that products leave behind, in our DFT code, with other functionals' single points (117 atoms): 1,635 s on 16 vCPUs (AMD EPYC 9755).", "HSE06 single points in our DFT code, from r²SCAN+rVV10's states (121 atoms): 77 s on one H100."]}